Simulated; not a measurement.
{"formula": "SrAg4In", "space_group": "F-43m", "property": "orbital make-up of the electronic states", "method": {"name": "r²SCAN, with Löwdin's projections of the states", "program": "our DFT code", "known_error": "In our tests on 61 crystals, our DFT code and VASP agreed within 0.05 eV on a centre and 1 point on a share nine times in ten, but another choice of orbitals often changes a share by 10 to 60% of itself, and typically moves a centre by 0.1 eV, or by 0.3 for an early metal's d and 0.7 for a metal's p."}, "notes": ["Our DFT code projects the states on free atoms' orbitals, made orthogonal by Löwdin's method, and our own script averages over energy, so counts and shares are approximate.", "A shell's centre is the mean energy of the middle 80% of its filled states, over all its element's atoms, and its marks are the means around their 10% and 90% points. Its count includes its share of the bonds, so a formally empty shell has one too.", "Energies are from the Fermi level, and states are counted down to −12 eV, or −17 for In 5s and In 5p. A shell may have gaps between its marks, so its centre is a mean and needn't be a level. Weight in a distant band can pull a mark far out, and the centre too.", "Densities of states are of both spins, and are converged to about 5%, except beside narrow peaks and in dips. Those at the Fermi level are averaged over about 0.1 eV, so beside a steep edge they take in its tail.", "The rest of the states lies in shells that aren't named, such as most elements' outer s, or in no orbital, as between the atoms. Most metals' empty p shells aren't projected on, so their neighbours' counts and shares take in part of that weight.", "The empty d shell of Sr is projected on for the shares, and not for the counts.", "The d shell of Sr is wide enough to take in part of the neighbours' states, so its weight at the Fermi level can be too high.", "These states are calculated without spin–orbit coupling, which would split In 5p."], "values": {"filled_shells": {"Ag 4d": {"electrons_per_atom": 9.9, "centre_eV": -4.82, "lower_mark_eV": -5.9, "upper_mark_eV": -3.7}, "In 5s": {"electrons_per_atom": 1.6, "centre_eV": -5.2, "lower_mark_eV": -6.9, "upper_mark_eV": -2.0}, "In 5p": {"electrons_per_atom": 2.8, "centre_eV": -1.92, "lower_mark_eV": -5.2, "upper_mark_eV": -0.3}}, "states_at_the_fermi_level_per_eV_per_atom": 0.42, "mean_states_per_eV_per_atom_in_ranges_from_the_fermi_level": {"−1.5 to 0 eV": 0.36, "−0.3 to 0 eV": 0.33, "0 to 0.3 eV": 0.47, "0 to 1.5 eV": 0.23}, "shares_at_the_fermi_level_percent": {"In 5p": 41, "Sr 4d": 16, "Ag 4d": 7, "In 5s": 2, "the rest": 34}, "states_at_the_fermi_level_per_eV_per_atom_of_its_element": {"Sr 4d": 0.41, "Ag 4d": 0.043, "In 5s": 0.062, "In 5p": 1.03}}, "structure": {"cell": {"a": 8.012}, "sites": [["Sr", "4a", 0, 0, 0], ["Ag", "16e", 0.6244, 0.6244, 0.6244], ["In", "4c", 0.25, 0.25, 0.25]], "relaxed_in": "r²SCAN", "starting_structure": "a calculated one from the Alexandria database"}, "ground_state": {"method": "r²SCAN", "program": "our DFT code", "energy_above_hull_meV_per_atom": 25, "magnetic_order": "none"}, "notes_on_the_results": {"notes": ["Within 1.5 eV of the Fermi level the density of states, per eV and atom and averaged over about 0.1 eV, is highest (0.66) at −0.50 eV. It stays above half of that from −0.78 to −0.28 eV. Within 1.5 eV of the Fermi level it is lowest (0.019) at +0.65 eV."]}, "run_times": {"this_property": ["Our DFT code, r²SCAN single point with density of states, 2 runs (6 atoms, 8×8×8 k-mesh, 14×14×14 k-mesh for the density of states): 24 to 33 s each on 4 vCPUs (AMD EPYC).", "Of these, the runs added for the analysis of the shells (methods run: r²SCAN) used 96 vCPU-seconds.", "Of these, the runs added for the analysis of the Fermi level (methods run: r²SCAN) used 2.2 vCPU-minutes.", "A calculation may also rest on runs that weren't added for it."]}}